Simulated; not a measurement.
{"formula": "Ca2RuPdSn4", "space_group": "Amm2", "property": "plasma frequency and Fermi velocity", "method": {"name": "r²SCAN", "program": "The DFT code and BoltzTraP2 26.3.1", "known_error": "In our tests on 28 metals, its plasma frequencies missed the measured ones by 13% in the median and were mostly too high, most of all in the magnets Fe and FeSn, at 1.7 and 2.6 times the measured."}, "notes": ["BoltzTraP2 interpolated the bands from 505 irreducible k-points. The sums over the Fermi surface are at 300 K, without spin–orbit coupling. The plasma frequency is Drude's, unscreened. All electrons are taken to have one mean free path λ, which isn't calculated. Correlations that make electrons heavier are left out."], "structure": {"cell": {"a": 7.496, "b": 4.382, "c": 10.991}, "sites": [["Ca", "2a", 0, 0, 0], ["Ca", "2b", 0.5, 0, 0.1339], ["Ru", "2a", 0, 0, 0.2758], ["Pd", "2b", 0.5, 0, 0.8564], ["Sn", "4c", 0.1996, 0, 0.7108], ["Sn", "4c", 0.2947, 0, 0.423]], "relaxed_in": "r²SCAN", "starting_structure": "a calculated one from the Open Quantum Materials Database"}, "values": {"plasma_frequency_eV": 3.73, "rms_fermi_velocity_1e5_m_per_s": 5.57, "resistivity_times_mean_free_path_1e-16_ohm_m2": 21.4, "lowest_plasma_frequency_eV": 3.26, "highest_plasma_frequency_eV": 4.51, "resistivity_times_mean_free_path_along_best_axis_1e-16_ohm_m2": 14.5, "resistivity_times_mean_free_path_along_worst_axis_1e-16_ohm_m2": 28.3}, "ground_state": {"method": "r²SCAN", "program": "dft", "energy_above_hull_meV_per_atom": 5, "magnetic_order": "none"}, "notes_on_the_results": {"notes": ["The plasma frequency is 4.51 eV along b, 3.29 along c and 3.26 along a, with a root mean square of 3.73. On their own k-mesh, these sums have 0.39 states per eV and atom at the Fermi level.", "The resistivity times λ is 14.5 × 10⁻¹⁶ Ω m² along b, 27.9 along c and 28.3 along a, with a harmonic mean of 21.4."]}, "run_times": {"this_property": ["r²SCAN single point with band energies (8 atoms, 240 k-points, bands at 90 k-points): 36 s on 4 vCPUs (AMD EPYC).", "r²SCAN single point with band energies, 4 runs (8 atoms, 240 k-points): from 20 s (bands at 228 k-points) to 30 s (bands at 320 k-points) on 16 vCPUs (AMD EPYC), summing to 97 s.", "BoltzTraP2, band interpolation and Boltzmann transport, 3 runs (8 atoms, 5 bands): from 5 s (90 irreducible k-points) to 5 s (505 irreducible k-points) on 4 vCPUs (AMD EPYC), summing to 15 s.", "Together these used 29 vCPU-minutes."]}}